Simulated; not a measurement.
{"formula": "Pd2CuGa8", "space_group": "C2/m", "property": "electric field gradients and quadrupole couplings", "method": {"name": "r²SCAN", "program": "our DFT code", "known_error": "In our tests on 74 crystals, 83 quadrupole couplings of various elements lay typically 10% from the measured ones, and within 25% four times in five, though small ones can be far off."}, "notes": ["The gradients are for atoms at rest. Vzz is the tensor's principal value of largest size. A coupling is the size of eQVzz/h, for the isotope's tabulated quadrupole moment Q (Stone, IAEA, INDC(NDS)-0833, 2021). A site's number counts its element's sites in the structure's order.", "The gradient at Pd is what is left of large parts that cancel. In our repeats of gradients over 0.3 × 10²¹ V/m² that passed our other checks, our DFT code's and VASP's sizes differed by over a quarter at 3 of 36 sites of Pd and 12 of 55 of Pt."], "caution": "Some of these results are doubtful; see the notes after them.", "structure": {"cell": {"a": 12.238, "b": 4.275, "c": 9.164, "beta": 128.8}, "sites": [["Pd", "4i", 0.0724, 0, 0.7872], ["Cu", "2a", 0, 0, 0], ["Ga", "4i", 0.1412, 0, 0.5848], ["Ga", "4i", 0.1999, 0, 0.3625], ["Ga", "4i", 0.2759, 0, 0.1484], ["Ga", "4i", 0.4966, 0, 0.8514]], "relaxed_in": "r²SCAN", "starting_structure": "a calculated one from the Alexandria database"}, "values": {"sites": {"Pd": {"Vzz_1e21_V_per_m2": -1.98, "asymmetry": 0.24, "isotope": "105Pd", "quadrupole_coupling_size_MHz": 31.6, "highest_NQR_line_MHz": 9.39}, "Cu": {"Vzz_1e21_V_per_m2": -3.74, "asymmetry": 0.1, "Vzz_axis": "towards a neighbouring Pd", "isotope": "63Cu", "quadrupole_coupling_size_MHz": 19.9, "highest_NQR_line_MHz": 9.96}, "Ga1": {"Vzz_1e21_V_per_m2": -8.81, "asymmetry": 0.44, "isotope": "69Ga", "quadrupole_coupling_size_MHz": 36.4, "highest_NQR_line_MHz": 18.8}, "Ga2": {"Vzz_1e21_V_per_m2": -4.54, "asymmetry": 0.39, "isotope": "69Ga", "quadrupole_coupling_size_MHz": 18.8, "highest_NQR_line_MHz": 9.63}, "Ga3": {"Vzz_1e21_V_per_m2": -3.57, "asymmetry": 0.77, "isotope": "69Ga", "quadrupole_coupling_size_MHz": 14.8, "highest_NQR_line_MHz": 8.09}, "Ga4": {"Vzz_1e21_V_per_m2": 12.8, "asymmetry": 0.56, "isotope": "69Ga", "quadrupole_coupling_size_MHz": 52.9, "highest_NQR_line_MHz": 27.8}}}, "ground_state": {"method": "r²SCAN", "program": "our DFT code", "energy_above_hull_meV_per_atom": 59, "magnetic_order": "none"}, "notes_on_the_results": {"notes": ["By Löwdin's projections, Cu's d orbitals hold 9.70 electrons, and dxy + dx²−y² − (dxz + dyz)/2 − dz² is −0.02, with z along the axis of Vzz. These counts move charge from anions to cations, so they compare only between sites with like neighbours, and to about 0.03 electron. A positive imbalance makes Vzz more positive, but uneven p orbitals, which aren't counted, often outweigh it.", "At Pd, Ga1, Ga2, Ga3 and Ga4, a coarser mesh of k-points may change the gradient by up to a quarter, or by 0.04 × 10²¹ V/m² where it is small."]}, "run_times": {"this_property": ["Our DFT code, r²SCAN single point with electric field gradients, 2 runs (11 atoms): 15 s (480 k-points) and 27 s (1,029 k-points) on 16 vCPUs (AMD EPYC).", "Our DFT code, r²SCAN single point (11 atoms, 480 k-points): 25 s on 16 vCPUs (AMD EPYC).", "Together these used 18 vCPU-minutes."]}}